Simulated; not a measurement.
{"formula": "K3UV2Se6", "space_group": "C2/m", "property": "refractive index and optical absorption", "method": {"name": "r²SCAN+rVV10 by independent particles, moved to HSE06's gap, without excitons, local fields, phonons or spin–orbit coupling", "program": "dft", "known_error": "We have no test on magnets, and in our tests on 54 other crystals with direct gaps over 1.2 eV, it missed the refractive index measured below the gap by 3% on average."}, "notes": ["Spin–orbit coupling, which is left out, splits a partly filled f shell, and may change the gap and this spectrum markedly.", "HSE06 can open a false gap in a magnetic chalcogenide, pnictide or intermetallic compound of V, Cr, Fe, Co or Ni that is really a metal, or make a real gap far too wide: in one of our tests three times the measured one.", "The onsets share the error of HSE06's gap. We have no test on such magnets, and in our tests on four magnetic dioxides of actinides HSE06 missed the measured gap by 0.3 eV on average.", "Coordinates of k are in the reciprocal axes of the conventional cell.", "The remaining notes are on the crystal's structure and ground state.", "A partly filled 5f shell has several states in r²SCAN, and a calculation can end in one that is up to 0.1 eV per atom above the lowest, with another gap and another ranking of the magnetic orders.", "The ground state's moments on uranium are the spins alone, without the orbital moments that spin–orbit coupling brings. The real moments on uranium, and their order, may be quite different, or they may vanish.", "r²SCAN puts the filled 5f levels of uranium too high and the empty ones too low, so the real gap may be much wider than r²SCAN's.", "r²SCAN+rVV10 can choose the wrong magnetic order, or give one to a crystal that really has none."], "caution": "Some of these results are doubtful; see the notes after them.", "structure": {"cell": {"a": 6.821, "b": 11.811, "c": 7.878, "beta": 106.83}, "sites": [["K", "2a", 0, 0, 0], ["K", "4g", 0, 0.3367, 0], ["U", "2d", 0, 0.5, 0.5], ["V", "4h", 0, 0.1669, 0.5], ["Se", "4i", 0.2144, 0, 0.6944], ["Se", "8j", 0.2404, 0.3249, 0.6956]], "relaxed_in": "r²SCAN+rVV10", "starting_structure": "a calculated one from the Alexandria database"}, "values": {"refractive_index_at_long_wavelengths": 2.76, "electronic_permittivity": 7.7, "refractive_index_at_589_nm": 1.52, "refractive_index_at_589_nm_by_polarisation": {"along b": 1.05, "along a": 1.16, "perpendicular to the ab plane": 2.35}, "birefringence_at_long_wavelengths": 0.629, "birefringence_at_589_nm": 1.3, "abbe_number": null, "onset_of_direct_absorption_at_1_per_μm_eV": 1.41, "onset_above_band_gap_eV": 0.08, "onset_of_direct_absorption_at_10_per_μm_eV": 1.43, "direct_absorption_at_589_nm_per_μm": 25, "efficiency_of_an_ideal_solar_cell_0.5_μm_thick_by_direct_absorption_percent": 28.4}, "ground_state": {"method": "r²SCAN+rVV10", "program": "dft", "energy_above_hull_meV_per_atom": 0, "magnetic_order": "ferromagnetic", "kind_of_order_is_decided_in_this_method": false}, "notes_on_the_results": {"notes": ["Every transition is moved up by 0.74 eV, which makes the least direct gap 1.41 eV, as in HSE06. The band gap in HSE06 is 1.34 eV, and without phonons nothing is absorbed between the two.", "The transition across r²SCAN+rVV10's least direct gap, at a point near k = (0.38, 0.03, 0.02), is weak: its Kane energy 2|p|²/m is 0.11 eV, as a mean over polarisations. No transition at that point up to 3.0 eV higher has a mean Kane energy of 1 eV. But absorption is strong just above that gap, so the transition across the least direct gap doesn't describe the edge.", "Up to 8 eV, the mean ε₂, smoothed by 0.1 eV, has peaks of 8.4 at 1.9 eV, 7.1 at 4.7 eV and 7.5 at 5.7 eV.", "Light of 589 nm lies above the direct gap, so the index there is the real part of a complex one, which we haven't tested and which can change fast with the wavelength. The mean index doesn't rise from 656 nm to 486, where it is 2.86 and 2.15, so it has no Abbe number.", "The mean indices, the absorption, its onsets and the efficiency are from n and k averaged over the three principal polarisations, whose permittivities are the eigenvalues of the complex tensor. The electronic permittivity is the mean of those eigenvalues in the static limit, and so needn't be the mean index squared. At 589 nm the three polarisations have indices of 1.05, 1.16 and 2.35, and coefficients 4πk/λ of 36, 37 and 1.2 per μm. Where the polarisations differ much, a real film or powder can be far from their mean, depending on its grains' size and orientation. Strong transitions at lower photon energies push at least one polarisation's ε₁ near or below zero there. Local fields and those transitions' lifetimes would move and weaken that resonance, so the values at this wavelength are only rough.", "Sunlight (AM1.5G) offers 35.1 mA/cm² above the band gap of 1.34 eV, of which a film 500 nm thick on a mirror, with no reflection at its front, absorbs 29.8 by direct transitions. With only the radiative loss of a perfect absorber with that gap, a film's efficiency would be 28.4%. That is as uncertain as the absorption near the edge.", "The shift exceeds the gap that it corrects, so the strength of the absorption near the edge is uncertain. Where that absorption is strong, the index is uncertain too, even at long wavelengths. In a magnet one shift for all transitions is crude, and those within an ion's own shell, which colour many such crystals, are missing. With uranium, spin–orbit coupling could lower the edge by anything from almost nothing to about 1.2 eV, and no value from this spectrum is corrected for that. If p, d or f levels of uranium form a band edge, spin–orbit coupling mixes them, which can brighten a weak or forbidden transition, though not one that parity forbids. r²SCAN+rVV10 misplaces the f levels of uranium, so the transitions from or to them are unreliable.", "The remaining notes are on the crystal's structure and ground state.", "The magnetic order is undecided, since an order that lay near or below parallel spins in rougher runs has no final run on this structure."]}, "run_times": {"this_property": ["HSE06 single point with band energies, 2 runs (12 atoms, 3×3×3 k-mesh, bands at 14 k-points, spin-polarised): 12 to 19 min each on 16 vCPUs (Intel Xeon).", "PBEsol+U single point, 2 runs (12 atoms, 12 k-points, spin-polarised): 23 s to 3.4 min each on 4 vCPUs (Intel Xeon).", "PBEsol+U search for the lowest filling of the orbitals (12 atoms, 12 k-points, spin-polarised, light settings): 4.3 min on 4 vCPUs (Intel Xeon).", "r²SCAN+rVV10 single point with independent-particle optics (12 atoms, 144 k-points, 78 empty bands, k·p interpolation between the k-points, spin-polarised): 21 min on 32 vCPUs (Intel Xeon).", "r²SCAN+rVV10 single point with independent-particle optics (12 atoms, 144 k-points, 1 k-point for the optics, 41 empty bands, spin-polarised): 17 min on 16 vCPUs (Intel Xeon).", "Together these used 24 vCPU-hours."]}}